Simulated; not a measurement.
{"material": "Ti₂Pd on c-BN(001)", "family": "contacts to nitride semiconductors", "design": {"semiconductor": "c-BN", "face": "(001)", "contact": "Ti2Pd"}, "name": "Ti₂Pd on c-BN(001)", "semiconductor": "c-BN", "semiconductor_face": "(001)", "contact": "Ti2Pd", "contact_structure": "relaxed from COD 1522585", "contact_space_group": "I4/mmm", "spin": "none, so any magnetic order is left out", "terminating_element": null, "segregated_element": null, "method": "Periodic cells of alternating semiconductor and contact, each with two interfaces and its own orientation of the contact, which takes the strain. The learned potential PET-MAD chose each cell's endings and arrangement. Our DFT code then relaxed all but the semiconductor's middle in r²SCAN (PAW, 480 eV). A barrier joins r²SCAN's Fermi level to the bulk's HSE06 band edges through the electrostatic potential in that middle, with spin–orbit coupling in the valence edge. It and the interface energy are means of the cell's two interfaces. The interface energy is against the bulk semiconductor and the strained contact, whose strain energy is the learned potential's, at the chemical potentials given, which are in the middle of any range that is left free, and against the pure element for any added atoms. That with no reservoir has each cell at the potentials that favour it least, of those that the two crystals allow. A relaxation has settled once its forces are under 0.12 eV/Å and the next step promises under 0.03 eV, or once they are under 0.35 eV/Å and two steps have gained under 0.03 eV.", "check_against_measurements": {"summary": "This method failed its comparison with measurements on such contacts. Against published electron barriers of 13 contacts on GaN and AlN, it was 1.16 eV off (root mean square), though studies of n-type and p-type layers differ by more than that among themselves. Within one study, the difference between two contacts was 1.00 eV off, which is worse than the 0.42 eV of predicting none. AlGaN₂, BN, most compounds and interface energies are unchecked. That comparison came before the search was made to favour stoichiometric faces, and a rerun of most of its cases was still worse than predicting none. The calculated gaps of GaN and AlN are 3.15 and 5.61 eV, against a measured 3.43 (Liu et al., MRS Proceedings) and 6.02 (Physical Review B 82, 075208, 2010). So these values are this method's, and aren't known to be a real contact's.", "properties": {}}, "notes": ["with one cell, the barrier is that of the arrangement found, and another search could give a different one", "every interface is clean and at 0 K; the search lets the outer 3 to 4 Å of each crystal mix, which for a reactive metal can take up most or all of the contact, as that may be only 11 Å thick", "the search is short and can miss the lowest arrangement, and the barriers have no image lowering or band bending", "the k-mesh is shifted to leave out the zone's centre, so states at a band's very edge aren't sampled; a negative barrier means that the Fermi level lies in the band, and its size is rough", "VASP supplied the band edges' small steps from the k-mesh to the true extrema, and the spin–orbit shift", "in choosing the cells, any more or less N than a stoichiometric face has was priced at whichever end of the semiconductor's range of chemical potentials favours it least"], "electron_barrier_eV": 3.52, "hole_barrier_eV": 2.26, "hse06_band_gap_eV": 5.78, "interface_energy_J_per_m2": 2.95, "interface_energy_with_no_reservoir_J_per_m2": 3.0, "values_are": "means over the cells", "cells_without_a_result": 0, "barrier_standard_error_eV": 0.27, "barrier_standard_error_is": "from the 0.27 eV by which such a contact's cells usually scatter", "chemical_potentials_against_the_elements_eV": {"B": -1.32, "N": -1.32, "Ti": -0.35, "Pd": -0.7}, "cells": [{"contact_face": "(001)", "contact_strains_percent": [4.2, 4.2], "area_angstrom2": 52.2, "formula": "B68N68Pd17Ti35", "electron_barrier_eV": 3.52, "hole_barrier_eV": 2.26, "interface_energy_J_per_m2": 2.95, "k_mesh": [4, 4, 1], "largest_force_eV_per_angstrom": 0.349, "relaxation_settled": true, "thickest_mixed_layer_angstrom": 0.1, "contact_atoms": 52, "contact_atoms_over_3.6_angstrom_from_the_semiconductors": 33, "structure_from_the_learned_potential": {"lattice_angstrom": [[5.11, 5.11, 0.0], [-5.11, 5.11, 0.0], [0.658, 1.959, 31.904]], "species": ["Pd", "Pd", "Pd", "Pd", "Pd", "Ti", "Ti", "Ti", "Ti", "Ti", "Ti", "Ti", "Ti", "B", "Ti", "Ti", "B", "B", "B", "N", "N", "N", "N", "N", "N", "N", "N", "B", "B", "B", "B", "B", "B", "B", "B", "N", "N", "N", "N", "N", "N", "N", "N", "B", "B", "B", "B", "B", "B", "B", "B", "N", "N", "N", "N", "N", "N", "N", "N", "B", "B", "B", "B", "B", "B", "B", "B", "N", "N", "N", "N", "N", "N", "N", "N", "B", "B", "B", "B", "B", "B", "B", "B", "N", "N", "N", "N", "N", "N", "N", "N", "B", "B", "B", "B", "B", "B", "B", "B", "N", "N", "N", "N", "N", "N", "N", "N", "B", "B", "B", "B", "B", "B", "B", "B", "N", "N", "N", "N", "N", "N", "N", "N", "B", "B", "B", "B", "B", "B", "B", "B", "N", "N", "N", "N", "N", "N", "N", "N", "B", "B", "B", "B", "B", "B", "B", "B", "N", "N", "N", "N", "Pd", "Pd", "Ti", "Ti", "Ti", "Ti", "Ti", "Pd", "Pd", "Pd", "Pd", "Pd", "Ti", "Ti", "Ti", "Ti", "Ti", "Ti", "Ti", "Ti", "Ti", "Ti", "Pd", "Pd", "Pd", "Pd", "Pd", "Ti", "Ti", "Ti", "Ti", "Ti", "Ti", "Ti", "Ti", "Ti", "Ti"], "cartesian_positions_angstrom": [[-1.628, 2.445, -11.155], [0.454, 8.67, -11.143], [1.38, 1.789, -11.112], [-0.506, 5.86, -11.226], [2.388, 4.641, -11.066], [-2.576, 4.849, -9.978], [1.466, 6.764, -9.638], [0.195, 3.73, -9.724], [4.443, 5.463, -9.562], [-1.499, 7.738, -9.321], [1.244, 1.553, -8.068], [-3.797, 3.872, -8.005], [2.286, 4.842, -7.781], [0.216, 3.68, -7.686], [-1.565, 2.26, -7.706], [-1.26, 5.309, -7.529], [4.859, 5.158, -7.24], [-0.34, 7.616, -7.171], [-2.175, 7.713, -7.121], [-2.477, 3.825, -6.431], [-0.013, 8.95, -6.378], [-0.066, 1.214, -6.343], [-2.558, 6.459, -6.326], [0.02, 3.864, -6.296], [2.536, 6.303, -6.315], [-0.059, 6.46, -6.269], [2.614, 3.764, -6.206], [1.277, 6.388, -5.473], [-3.787, 3.831, -5.468], [1.255, 1.281, -5.44], [-1.28, 3.819, -5.439], [3.778, 6.368, -5.416], [1.296, 3.823, -5.387], [-1.274, 6.405, -5.346], [3.835, 3.84, -5.35], [-3.815, 5.102, -4.544], [1.285, 7.677, -4.535], [-1.285, 2.551, -4.514], [1.252, 2.544, -4.502], [1.275, 5.11, -4.506], [-1.29, 5.098, -4.506], [3.84, 5.109, -4.489], [-1.268, 7.67, -4.46], [5.12, 5.113, -3.614], [-0.012, 2.55, -3.608], [-2.558, 2.559, -3.622], [-2.554, 5.107, -3.609], [2.543, 2.554, -3.595], [2.549, 5.114, -3.603], [0.001, 5.106, -3.613], [0.019, 7.67, -3.602], [0.0, 1.278, -2.71], [0.0, 3.832, -2.71], [-2.555, 3.832, -2.71], [-2.555, 6.387, -2.71], [2.555, 3.832, -2.71], [2.555, 6.387, -2.71], [0.0, 6.387, -2.71], [0.0, 8.942, -2.71], [-3.832, 3.832, -1.807], [1.278, 1.278, -1.807], [3.832, 6.387, -1.807], [-1.278, 3.832, -1.807], [-1.278, 6.387, -1.807], [3.832, 3.832, -1.807], [1.278, 3.832, -1.807], [1.278, 6.387, -1.807], [-3.832, 5.11, -0.903], [1.278, 2.555, -0.903], [-1.278, 2.555, -0.903], [-1.278, 5.11, -0.903], [-1.278, 7.665, -0.903], [3.832, 5.11, -0.903], [1.278, 5.11, -0.903], [1.278, 7.665, -0.903], [-2.555, 2.555, 0.0], [-2.555, 5.11, 0.0], [5.11, 5.11, 0.0], [0.0, 2.555, 0.0], [0.0, 5.11, 0.0], [0.0, 7.665, 0.0], [2.555, 2.555, 0.0], [2.555, 5.11, 0.0], [-2.555, 3.832, 0.903], [-2.555, 6.387, 0.903], [0.0, 1.278, 0.903], [0.0, 3.832, 0.903], [0.0, 6.387, 0.903], [0.0, 8.942, 0.903], [2.555, 3.832, 0.903], [2.555, 6.387, 0.903], [3.832, 6.387, 1.807], [-1.278, 3.832, 1.807], [-3.832, 3.832, 1.807], [1.278, 1.278, 1.807], [1.278, 3.832, 1.807], [1.278, 6.387, 1.807], [-1.278, 6.387, 1.807], [3.832, 3.832, 1.807], [-1.278, 2.555, 2.71], [-1.278, 5.11, 2.71], [-3.832, 5.11, 2.71], [1.278, 2.555, 2.71], [1.278, 5.11, 2.71], [1.278, 7.665, 2.71], [-1.278, 7.665, 2.71], [3.832, 5.11, 2.71], [5.111, 5.106, 3.607], [-0.003, 2.557, 3.606], [2.557, 7.673, 3.609], [-2.554, 5.11, 3.606], [2.557, 2.556, 3.607], [2.553, 5.103, 3.61], [0.002, 5.11, 3.606], [0.002, 7.673, 3.606], [-0.006, 1.274, 4.502], [0.005, 6.392, 4.501], [-2.551, 6.389, 4.508], [-0.002, 3.835, 4.515], [-2.561, 3.837, 4.516], [0.001, 8.944, 4.521], [2.552, 6.384, 4.513], [2.556, 3.828, 4.529], [1.269, 1.281, 5.379], [-1.276, 1.277, 5.396], [1.272, 6.374, 5.4], [-1.292, 3.853, 5.4], [-1.258, 6.393, 5.398], [1.274, 3.826, 5.419], [-1.27, 8.933, 5.42], [-3.828, 3.839, 5.416], [1.269, 2.529, 6.293], [-1.28, 2.577, 6.297], [-3.822, 5.139, 6.306], [-1.249, 7.671, 6.313], [-1.286, 5.113, 6.309], [1.271, 7.644, 6.32], [1.263, 5.118, 6.33], [3.843, 5.101, 6.318], [2.553, 7.656, 7.116], [2.556, 5.107, 7.126], [-2.548, 7.402, 7.127], [-2.553, 5.357, 7.191], [0.001, 2.548, 7.212], [-0.061, 5.098, 7.274], [-5.052, 5.12, 7.267], [0.001, 7.667, 7.304], [-0.03, 1.282, 8.136], [0.021, 3.814, 8.125], [0.208, 8.957, 8.147], [-0.192, 6.377, 8.154], [2.242, 3.784, 8.788], [2.882, 6.411, 8.802], [-2.124, 6.457, 9.194], [-3.003, 3.747, 9.221], [0.024, 2.558, 9.608], [0.731, 5.799, 9.751], [4.379, 4.445, 9.731], [-1.122, 4.572, 11.243], [-3.917, 5.574, 11.258], [0.136, 7.737, 11.354], [2.098, 3.469, 11.445], [3.102, 6.724, 11.446], [-1.927, 6.633, 12.763], [0.061, 2.535, 12.796], [-3.017, 3.577, 12.82], [1.078, 5.564, 12.814], [4.14, 4.641, 12.821], [3.119, 6.638, 14.49], [2.113, 3.558, 14.486], [-4.013, 5.62, 14.486], [0.062, 7.662, 14.486], [-0.952, 4.587, 14.491], [-2.994, 3.577, 16.02], [1.075, 5.619, 16.019], [0.072, 2.526, 16.024], [4.15, 4.614, 16.021], [-1.97, 6.628, 16.021], [3.129, 6.625, 17.556], [2.104, 3.573, 17.558], [-4.019, 5.606, 17.566], [0.055, 7.679, 17.547], [-0.945, 4.569, 17.557], [-2.969, 3.554, 19.168], [1.047, 5.643, 19.181], [0.102, 2.5, 19.228], [4.109, 4.616, 19.248], [-1.959, 6.632, 19.166]]}, "structure_relaxed_in_r2scan": {"lattice_angstrom": [[5.11, 5.11, 0.0], [-5.11, 5.11, 0.0], [0.737, 1.957, 31.968]], "species": ["Pd", "Pd", "Pd", "Pd", "Pd", "Ti", "Ti", "Ti", "Ti", "Ti", "Ti", "Ti", "Ti", "B", "Ti", "Ti", "B", "B", "B", "N", "N", "N", "N", "N", "N", "N", "N", "B", "B", "B", "B", "B", "B", "B", "B", "N", "N", "N", "N", "N", "N", "N", "N", "B", "B", "B", "B", "B", "B", "B", "B", "N", "N", "N", "N", "N", "N", "N", "N", "B", "B", "B", "B", "B", "B", "B", "B", "N", "N", "N", "N", "N", "N", "N", "N", "B", "B", "B", "B", "B", "B", "B", "B", "N", "N", "N", "N", "N", "N", "N", "N", "B", "B", "B", "B", "B", "B", "B", "B", "N", "N", "N", "N", "N", "N", "N", "N", "B", "B", "B", "B", "B", "B", "B", "B", "N", "N", "N", "N", "N", "N", "N", "N", "B", "B", "B", "B", "B", "B", "B", "B", "N", "N", "N", "N", "N", "N", "N", "N", "B", "B", "B", "B", "B", "B", "B", "B", "N", "N", "N", "N", "Pd", "Pd", "Ti", "Ti", "Ti", "Ti", "Ti", "Pd", "Pd", "Pd", "Pd", "Pd", "Ti", "Ti", "Ti", "Ti", "Ti", "Ti", "Ti", "Ti", "Ti", "Ti", "Pd", "Pd", "Pd", "Pd", "Pd", "Ti", "Ti", "Ti", "Ti", "Ti", "Ti", "Ti", "Ti", "Ti", "Ti"], "cartesian_positions_angstrom": [[-1.732, 2.421, -11.158], [0.421, 8.691, -11.175], [1.303, 1.786, -11.183], [-0.528, 5.843, -11.228], [2.328, 4.649, -11.1], [-2.659, 4.921, -10.015], [1.335, 6.79, -9.59], [0.15, 3.694, -9.686], [4.382, 5.455, -9.565], [-1.55, 7.759, -9.316], [1.195, 1.552, -8.109], [-3.811, 3.918, -7.996], [2.242, 4.874, -7.768], [0.204, 3.644, -7.665], [-1.666, 2.272, -7.752], [-1.249, 5.348, -7.542], [4.804, 5.17, -7.243], [-0.299, 7.591, -7.209], [-2.218, 7.707, -7.119], [-2.488, 3.828, -6.435], [-0.023, 8.941, -6.386], [-0.05, 1.226, -6.343], [-2.576, 6.444, -6.342], [0.036, 3.86, -6.287], [2.541, 6.313, -6.321], [-0.048, 6.441, -6.287], [2.609, 3.769, -6.214], [1.281, 6.381, -5.476], [-3.781, 3.825, -5.469], [1.252, 1.274, -5.448], [-1.272, 3.813, -5.451], [3.791, 6.369, -5.429], [1.299, 3.825, -5.388], [-1.277, 6.396, -5.358], [3.829, 3.841, -5.364], [-3.822, 5.095, -4.55], [1.284, 7.673, -4.542], [-1.287, 2.549, -4.519], [1.257, 2.535, -4.505], [1.28, 5.109, -4.508], [-1.282, 5.099, -4.511], [3.849, 5.102, -4.496], [-1.269, 7.666, -4.477], [5.116, 5.111, -3.614], [-0.012, 2.551, -3.613], [-2.556, 2.557, -3.624], [-2.551, 5.106, -3.618], [2.548, 2.554, -3.601], [2.556, 5.114, -3.609], [0.007, 5.108, -3.611], [0.011, 7.668, -3.608], [0.0, 1.278, -2.71], [0.0, 3.832, -2.71], [-2.555, 3.832, -2.71], [-2.555, 6.387, -2.71], [2.555, 3.832, -2.71], [2.555, 6.387, -2.71], [0.0, 6.387, -2.71], [0.0, 8.942, -2.71], [-3.832, 3.832, -1.807], [1.278, 1.278, -1.807], [3.832, 6.387, -1.807], [-1.278, 3.832, -1.807], [-1.278, 6.387, -1.807], [3.832, 3.832, -1.807], [1.278, 3.832, -1.807], [1.278, 6.387, -1.807], [-3.832, 5.11, -0.903], [1.278, 2.555, -0.903], [-1.278, 2.555, -0.903], [-1.278, 5.11, -0.903], [-1.278, 7.665, -0.903], [3.832, 5.11, -0.903], [1.278, 5.11, -0.903], [1.278, 7.665, -0.903], [-2.555, 2.555, 0.0], [-2.555, 5.11, 0.0], [5.11, 5.11, 0.0], [0.0, 2.555, 0.0], [0.0, 5.11, 0.0], [0.0, 7.665, 0.0], [2.555, 2.555, 0.0], [2.555, 5.11, 0.0], [-2.555, 3.832, 0.903], [-2.555, 6.387, 0.903], [0.0, 1.278, 0.903], [0.0, 3.832, 0.903], [0.0, 6.387, 0.903], [0.0, 8.942, 0.903], [2.555, 3.832, 0.903], [2.555, 6.387, 0.903], [3.832, 6.387, 1.807], [-1.278, 3.832, 1.807], [-3.832, 3.832, 1.807], [1.278, 1.278, 1.807], [1.278, 3.832, 1.807], [1.278, 6.387, 1.807], [-1.278, 6.387, 1.807], [3.832, 3.832, 1.807], [-1.278, 2.555, 2.71], [-1.278, 5.11, 2.71], [-3.832, 5.11, 2.71], [1.278, 2.555, 2.71], [1.278, 5.11, 2.71], [1.278, 7.665, 2.71], [-1.278, 7.665, 2.71], [3.832, 5.11, 2.71], [5.105, 5.11, 3.612], [0.002, 2.555, 3.614], [2.554, 7.666, 3.612], [-2.555, 5.117, 3.607], [2.556, 2.552, 3.614], [2.555, 5.111, 3.617], [0.004, 5.112, 3.611], [-0.001, 7.664, 3.614], [-0.006, 1.277, 4.52], [0.004, 6.385, 4.522], [-2.548, 6.388, 4.519], [0.008, 3.836, 4.512], [-2.55, 3.838, 4.505], [-0.001, 8.943, 4.514], [2.549, 6.389, 4.521], [2.55, 3.832, 4.52], [1.279, 1.265, 5.411], [-1.287, 1.281, 5.426], [1.278, 6.39, 5.435], [-1.267, 3.842, 5.405], [-1.268, 6.392, 5.428], [1.28, 3.827, 5.428], [-1.28, 8.947, 5.42], [-3.84, 3.827, 5.41], [1.282, 2.534, 6.326], [-1.282, 2.574, 6.312], [-3.817, 5.11, 6.304], [-1.276, 7.685, 6.334], [-1.29, 5.1, 6.311], [1.272, 7.66, 6.326], [1.273, 5.111, 6.348], [3.836, 5.109, 6.345], [2.546, 7.832, 7.161], [2.555, 5.113, 7.177], [-2.544, 7.552, 7.176], [-2.557, 5.045, 7.199], [-0.005, 2.554, 7.23], [-0.061, 5.102, 7.274], [-5.049, 5.112, 7.259], [0.002, 7.663, 7.298], [0.013, 1.272, 8.158], [-0.013, 3.829, 8.153], [0.191, 8.955, 8.139], [-0.188, 6.375, 8.153], [2.257, 3.801, 8.875], [2.859, 6.447, 8.855], [-2.126, 6.464, 9.194], [-2.97, 3.773, 9.167], [0.011, 2.568, 9.579], [0.697, 5.766, 9.721], [4.456, 4.534, 9.681], [-1.116, 4.606, 11.322], [-3.909, 5.604, 11.34], [0.148, 7.753, 11.383], [2.101, 3.542, 11.497], [3.112, 6.693, 11.489], [-1.934, 6.678, 12.8], [0.07, 2.561, 12.831], [-2.993, 3.585, 12.839], [1.085, 5.595, 12.841], [4.152, 4.653, 12.845], [3.129, 6.656, 14.51], [2.122, 3.585, 14.511], [-3.988, 5.64, 14.486], [0.073, 7.679, 14.494], [-0.95, 4.609, 14.492], [-2.992, 3.589, 16.039], [1.081, 5.638, 16.044], [0.089, 2.536, 16.048], [4.18, 4.629, 16.046], [-1.954, 6.646, 16.057], [3.15, 6.635, 17.616], [2.123, 3.595, 17.614], [-4.011, 5.625, 17.618], [0.075, 7.693, 17.596], [-0.929, 4.57, 17.592], [-2.958, 3.566, 19.199], [1.063, 5.64, 19.216], [0.111, 2.529, 19.27], [4.132, 4.619, 19.298], [-1.932, 6.631, 19.189]]}}], "notes_on_the_results": {"notes": ["the search could add or remove atoms at the chemical potentials given, as if from a reservoir, and the interface energy includes what that gained; had the two crystals been their only source, with pure elements left over, the same cells would give 3.00 J/m², or less if those elements reacted in turn"]}, "run_times": ["structure search with the learned potential PET-MAD (188 atoms): 878 s on 16 vCPUs (Intel Xeon).", "r²SCAN relaxation in our DFT code (188 atoms): 349 s on 16 vCPUs (AMD EPYC).", "r²SCAN single point in our DFT code (188 atoms): 550 s on 16 vCPUs (AMD EPYC)."]}